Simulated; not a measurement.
{"step": "CH2CCH* → CH2CC* + H*", "face": "ε-TaN(10-11)", "about": "Part of a network of reactions for the thermal atomic layer deposition of TaN on itself. The slab was cut from the crystal at rev-vdW-DF2's lattice (a = 5.210, c = 2.913 Å), and is 9.2 Å thick, with its lowest 58% of atoms held and N outermost. In rev-vdW-DF2 it had the lowest surface energy of 12 endings with the film's own formula, of 4 low-index faces that aren't polar, each in its smallest cell. In rev-vdW-DF2's tests of this slab with Cl, CO and an adatom, a finer k-mesh than the energies' moved an energy of adsorption by up to 0.02 eV (0.7%), a wider cell (where the site was the same) by 0.006 eV (0.3%), and more held layers by 0.03 eV (1.1%), where the percentages are of those energies' mean size. Vibrations are taken on a rigid slab, so by the reduced mass the stretch of a bond to one of its N, other than H's, can be a quarter or more too low. The film is taken to be this form of the crystal, though it may grow in another, or be amorphous.", "method": "Plane-wave PAW DFT in our DFT code. rev-vdW-DF2 made the structures and vibrations, from starts that learned potentials proposed, and r²SCAN+rVV10, optB88-vdW and RPBE are single points on those structures. optB88-vdW is close kin to rev-vdW-DF2, so their agreement shows little, and RPBE has no dispersion, so it binds large fragments too weakly. A star marks what is adsorbed. Each fragment is alone in its cell on a clean face, where a film that grows is crowded and rough. Energies are electronic, with no zero-point energy unless they say so. The slab is Ta48N48, with its lowest 56 atoms held, in a cell of 1.12 nm² by 25 Å, with a dipole correction. Its k-mesh is 2×2 shifted for structures and 3×3 shifted for energies, which are extrapolated from a Gaussian smearing of 0.2 eV. Each energy had a search for lower electronic states. rev-vdW-DF2's also tested for a magnet, and the other methods have spin only where it found one. Wavenumbers are with the slab held still, so by the reduced mass the stretch of a bond to one of its atoms is too low, by up to about half where that atom is much the lighter. Reactants and products are each at their lowest found, and apart, from runs that aren't among those timed here. Atoms count as bonded within 1.22 times the sum of their covalent radii plus 0.1 Å, and hollows of different stacking aren't told apart.", "search": "The learned potential PET-MAD began 18 scans and 40 guesses with the bonds half made, and refined the lowest, which it also tried at 24 other places. Another learned potential climbed from 32 copies of the lowest tops. DFT tried 2 of the lowest paths, and a lower one may exist. Moves between sites and conformers are taken to be faster than the step. One calculator jumped between all these structures, which is the likely cause of any warning on its trajectory's energy.", "known_errors": ["Against 15 barriers of small molecules on Ru, Rh, Ir and NiAl, derived from measurements (three are those of functionals that match molecular beams, one of them RPBE), the mean absolute error was 0.41 eV (46% of the mean size) in rev-vdW-DF2, 0.50 (55%) in r²SCAN+rVV10, 0.35 (39%) in optB88-vdW and 0.16 (18%) in RPBE. On average rev-vdW-DF2 put the 7 from the gas 0.56 eV (77%) too low, the 5 splittings on the surface 0.29 eV (31%) too low and the 3 recombinations 0.28 eV (22%) too high. In rev-vdW-DF2, 29 differences between them of over 0.2 eV (0.87 on average) were 58% off, and 86% had the right sign. So rev-vdW-DF2 missed our pass mark (0.2 eV and 25%, with differences under 50% off and 85% right in sign). RPBE met it. Trends between faces are barely tested. No measured case had a halogen, a precursor or a large ligand, or was on Mo or a silicide.", "A random 162 steps were searched again on PET-MAD alone, about three times as hard and from another seed. In rev-vdW-DF2 its top was over 0.1 eV lower (about 14% of a typical barrier) in 24, and that much higher in 11. Only 10 of the lower ones were converged saddles that lead to the products, and those were at most 0.5 eV lower.", "As a test of the program alone, VASP made r²SCAN+rVV10 single points on the same structures for 1099 steps of smaller fragments without spin. Its barriers differed from our DFT code's by a mean 0.004 eV (0.6% of their mean size), and by at most 0.03."], "outcome": "The top is a saddle that was converged on DFT's forces, with a negative curvature along its mode. DFT relaxations from its two sides gave the structures before and after it. Those could stop at 0.05 eV/Å, so either may be a shelf and no true minimum.", "top_above_the_reactants_eV": {"rev-vdW-DF2": 1.07, "r²SCAN+rVV10": 1.17, "optB88-vdW": 1.05, "RPBE": 1.04, "range": "0.13 eV, 12% of their mean size (0.12 eV without RPBE)"}, "reaction_energy_eV": {"rev-vdW-DF2": 0.02, "r²SCAN+rVV10": 0.1, "optB88-vdW": -0.01, "RPBE": 0.0, "range": "0.11 eV, of values near zero (0.11 eV without RPBE)", "signs": "too near zero to tell"}, "rates": {"about": "By transition-state theory, at kT/h over the highest in free energy of the top and the two sides, with no tunnelling, diffusion or count of equivalent paths. Where two fragments meet, a constant is per site, and is to be multiplied by both coverages. The adsorbate's atoms vibrate harmonically on a rigid slab, with imaginary modes and those under 50 cm⁻¹ raised to that, which understates the entropy of what is loosely bound.", "°C": [200, 300, 400], "forward": {"rev-vdW-DF2_zero_point_change_to_the_top_eV": -0.14, "rev-vdW-DF2_prefactor_over_the_top_at_300_°C_per_s": "1.0e+13", "log10_rate_constant_per_s": {"rev-vdW-DF2": [3.0, 4.8, 6.1], "r²SCAN+rVV10": [1.9, 3.9, 5.3], "optB88-vdW": [3.2, 4.9, 6.2], "RPBE": [3.3, 5.1, 6.3], "range": [1.4, 1.2, 1.0], "range_without_RPBE": [1.3, 1.0, 0.9]}}, "backward": {"rev-vdW-DF2_zero_point_change_to_the_top_eV": -0.05, "rev-vdW-DF2_prefactor_over_the_top_at_300_°C_per_s": "8.0e+12", "log10_rate_constant_per_s": {"rev-vdW-DF2": [2.2, 4.1, 5.5], "r²SCAN+rVV10": [1.9, 3.9, 5.3], "optB88-vdW": [2.0, 4.0, 5.3], "RPBE": [2.3, 4.2, 5.5], "range": [0.4, 0.3, 0.2], "range_without_RPBE": [0.3, 0.2, 0.2]}}}, "in_rev-vdW-DF2": {"apart": {"CH2CCH*": "C to 2 Ta; C to 3 Ta; C to 1 Ta", "CH2CC*": "C to 3 Ta; C to 2 Ta; C to 1 Ta", "H*": "H to 2 Ta"}, "along_the_path": {"before": {"eV_against_the_top_on_the_structures_mesh": -1.09, "parting_C1–H2_Å": 1.1, "bonded": "C to 2 Ta; C to 3 Ta; C to 1 Ta"}, "top": {"eV_against_the_top_on_the_structures_mesh": 0.0, "parting_C1–H2_Å": 1.76, "bonded": "C to 3 Ta; H to 1 Ta; C to 2 Ta; C to 1 Ta"}, "after": {"eV_against_the_top_on_the_structures_mesh": -0.12, "parting_C1–H2_Å": 2.39, "bonded": "C to 3 Ta; H to 1 Ta; C to 2 Ta; C to 1 Ta"}}, "at_the_top": {"bonds_to_the_slab_Å": {"C1–Ta(s)": [2.11, 2.33, 2.45], "H2–Ta(s)": [1.84], "C3–Ta(s)": [2.21, 2.6], "C4–Ta(s)": [2.28]}, "own_bonds_Å": {"C1–C3": 1.36, "C3–C4": 1.43, "C4–H5": 1.1, "C4–H6": 1.1}, "bader_charge_e": -1.62, "bader_charges_e": {"C1": -0.75, "H2": -0.26, "C3": -0.42, "C4": -0.28, "H5": 0.04, "H6": 0.04}, "work_function_eV": {"clean": 4.28, "with_it": 4.59}, "d_band_centre_of_the_bonded_atoms_when_clean_eV": 0.9, "largest_move_of_a_slab_atom_Å": 0.22, "wavenumbers_cm-1": "672i 217 310 336 372 410 492 562 611 626 841 962 1026 1376 1506 1610 2977 3051", "structure_Å": "C1 0.00 0.00 0.56; H2 -0.13 1.57 1.35; C3 -0.54 -1.18 0.97; C4 -0.32 -2.43 1.62; H5 -1.24 -2.96 1.91; H6 0.47 -2.47 2.37; Ta(s) 1.56 -0.65 -1.21; Ta(s) -1.84 -0.62 -0.72; Ta(s) 0.22 1.85 -0.44; Ta(s) 0.26 -3.21 -0.45"}}, "run_times": ["a search for a fragment's poses with the learned potential PET-MAD (102 atoms): 510 s on 16 vCPUs (Intel Xeon).", "a search for a step's saddles with the learned potential PET-MAD (102 atoms): 479 s on 16 vCPUs (Intel Xeon).", "rev-vdW-DF2 search for a saddle and its ends in our DFT code, with the learned potential PET-MAD choosing the steps (102 atoms): 939 s on 16 vCPUs (AMD EPYC).", "rev-vdW-DF2 relaxation of a slab in our DFT code (96 atoms): 72 s on 16 vCPUs (AMD EPYC).", "rev-vdW-DF2 single point on a slab in our DFT code, with a search for lower electronic states, 3 runs (96 to 102 atoms): 51 to 1,028 s each on 16 vCPUs (AMD EPYC, Intel Xeon).", "r²SCAN+rVV10 single point on a slab in our DFT code, with a search for lower electronic states, 2 runs (96 to 102 atoms): 270 to 514 s each on 16 vCPUs (AMD EPYC, Intel Xeon).", "optB88-vdW single point on a slab in our DFT code, with a search for lower electronic states, 2 runs (96 to 102 atoms): 78 to 116 s each on 16 vCPUs (AMD EPYC).", "RPBE single point on a slab in our DFT code, with a search for lower electronic states, 2 runs (96 to 102 atoms): 113 to 153 s each on 16 vCPUs (Intel Xeon).", "searches for saddles and their ends with a learned potential, and not DFT (102 atoms): 24 s on one shared H100.", "rev-vdW-DF2 force constants of an adsorbate by finite differences in our DFT code (102 atoms): 1,065 s on 16 vCPUs (AMD EPYC)."]}